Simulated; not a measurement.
{"formula": "TiNbAu", "space_group": "P2_1/m", "property": "Bader charges", "method": {"name": "r²SCAN, with Bader's analysis of the density", "program": "our DFT code", "known_error": "In our tests on over 100 crystals, our DFT code's and VASP's mean charges of an element differed by 0.01 e in the median, and by about 0.3 e at most, in perchlorates, where our DFT code's match a calculation with all the electrons."}, "notes": ["A Bader charge is not an oxidation state: in a salt it's usually smaller, and in an alloy it also counts how the atoms share the space.", "Our own script averages the atoms' charges, and gives any maximum of the density on a bond between two like atoms of a non-metal or metalloid to those atoms.", "Electrons between the atoms, as in an electride, count as an atom's unless the density has a maximum there.", "The values leave out spin–orbit coupling.", "The remaining notes are on the crystal's structure and ground state.", "r²SCAN can give a metal moments that are too large, or that the real one lacks, and can choose the wrong order."], "caution": "The crystal's structure or ground state is in some doubt; see the notes after the results.", "values": {"mean_charges_e": {"Ti": 1.17, "Nb": -0.06, "Au": -1.11}, "mean_basin_volumes_Å3": {"Ti": 11.6, "Nb": 18.7, "Au": 21.5}}, "structure": {"cell": {"a": 2.85, "b": 4.628, "c": 7.898, "beta": 96.22}, "sites": [["Ti", "2e", 0.0137, 0.25, 0.2275], ["Nb", "2e", 0.6732, 0.25, 0.5667], ["Au", "2e", 0.4368, 0.25, 0.8994]], "relaxed_in": "r²SCAN", "starting_structure": "a calculated one from the Alexandria database"}, "ground_state": {"method": "r²SCAN", "program": "our DFT code", "energy_above_hull_meV_per_atom": 73, "magnetic_order": "antiferromagnetic", "kind_of_order_is_decided_in_this_method": false}, "notes_on_the_results": {"notes": ["The remaining notes are on the crystal's structure and ground state.", "Another structure of this formula, one built by analogy with a form of TiNbAg, in space group P4/nmm, lies 65 meV per atom below the crystal.", "The magnetic order is undecided, since the lowest states are too close to rank with confidence."]}, "run_times": {"this_property": ["Our DFT code, r²SCAN single point with Bader charges (12 atoms, 448 k-points, spin-polarised): 74 s on 16 vCPUs (Intel Xeon)."]}}